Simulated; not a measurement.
{"formula": "TaNbMnFe", "space_group": "F-43m", "property": "altermagnetism and spin splitting", "method": {"name": "r²SCAN", "program": "dft", "known_error": "Its classing of a given order agreed with a second analysis for all 137 antiferromagnets in our tests, so it is as sure as the calculated order and structure."}, "notes": ["The values leave out spin–orbit coupling.", "The remaining notes are on the crystal's structure and ground state.", "r²SCAN puts the magnetic metals Cr, Fe and Co too low in energy beside many of their compounds, so one that has been made can seem unstable, most of all where that element is among its competing phases.", "r²SCAN can give a metal moments that are too large, or that the real one lacks, and can choose the wrong order."], "values": {"is_altermagnet": false, "largest_spin_moment_within_a_sphere_μB": 1.65}, "structure": {"cell": {"a": 6.113}, "sites": [["Ta", "4a", 0, 0, 0], ["Nb", "4b", 0.5, 0.5, 0.5], ["Mn", "4c", 0.25, 0.25, 0.25], ["Fe", "4d", 0.75, 0.75, 0.75]], "relaxed_in": "r²SCAN", "starting_structure": "a calculated one from the Alexandria database"}, "ground_state": {"method": "r²SCAN", "program": "dft", "energy_above_hull_meV_per_atom": 87, "magnetic_order": "antiferromagnetic"}, "notes_on_the_results": {"notes": ["In the calculated order, spins are opposed in 2/3 of the Fe–Fe pairs at 4.32 Å and in none at 6.11 Å. The real crystal's pattern can be another.", "It isn't an altermagnet, since a translation takes one spin's atoms to the other's, which makes the two spins' bands the same at every k-point. None of the orders that were searched is one."]}}